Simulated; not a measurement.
{"material": "amorphous Si₄₁Al₃₈Ca₂₁ oxide", "nominal_atomic_percent": {"Al": 14.62, "Ca": 8.08, "O": 61.54, "Si": 15.77}, "how_its_cells_were_made": "The learned potential PET-MAD-S 1.6 cooled 6 melts of about 98 atoms (starting temperature 3600 to 4300 K) at 80 to 95 K/ps, with its pressure corrected to DFT's, to 45% of their starting temperature, and then to 300 K in a few ps. VASP, in r²SCAN+rVV10 without spin, then relaxed each glass's atoms and volume at 0 K. Springs kept the hot anions from pairing. So fast a quench leaves more disorder than a real glass has, and the composition may really crystallise or unmix.", "cell": "Number 4 of 6. One cell's values scatter about the glass's.", "atoms_in_the_cell": {"Al": 14, "Ca": 8, "O": 61, "Si": 16}, "structure": {"method": "A learned potential's quench, last relaxed in r²SCAN+rVV10 by our DFT code.", "cubic_cell_side_angstrom": 10.837, "positions_angstrom": {"Al": [[1.89, 0.59, 10.05], [0.49, 7.64, 4.93], [0.62, 10.67, 5.98], [2.61, 4.54, 4.18], [6.06, 1.86, 7.68], [4.3, 6.54, 5.81], [3.61, 10.66, 6.5], [4.37, 5.25, 1.39], [2.12, 5.19, 7.41], [9.32, 8.4, 2.63], [5.22, 3.05, 10.65], [9.02, 7.1, 9.81], [5.89, 8.23, 9.67], [7.45, 10.42, 4.41]], "Ca": [[1.09, 6.48, 1.52], [8.69, 5.35, 3.81], [2.53, 8.53, 8.32], [8.26, 10.46, 8.6], [0.82, 3.68, 9.74], [1.82, 10.35, 3.02], [6.95, 0.03, 1.39], [7.31, 5.24, 6.91]], "O": [[3.41, 5.64, 2.86], [4.09, 3.43, 1.23], [9.9, 0.13, 6.81], [5.2, 1.27, 0.22], [2.37, 2.06, 9.04], [4.2, 4.81, 5.15], [1.98, 10.36, 7.05], [2.42, 5.47, 9.18], [1.79, 6.47, 4.34], [0.91, 1.28, 4.93], [6.87, 3.25, 0.28], [8.31, 5.46, 0.02], [5.67, 9.62, 10.69], [8.27, 1.02, 4.92], [1.18, 9.58, 10.15], [8.83, 3.86, 1.93], [2.93, 6.63, 6.85], [2.36, 3.16, 3.06], [8.52, 0.56, 10.73], [4.88, 4.91, 10.3], [6.75, 4.66, 4.63], [6.92, 9.45, 5.75], [0.39, 4.99, 7.77], [6.79, 8.62, 8.23], [10.17, 7.27, 3.67], [5.98, 3.35, 6.64], [3.73, 0.03, 4.79], [8.28, 7.08, 2.04], [10.5, 9.05, 1.45], [0.17, 1.18, 9.86], [4.52, 9.24, 7.0], [3.47, 10.6, 9.59], [0.75, 9.37, 4.78], [5.0, 2.47, 4.34], [3.77, 1.03, 2.54], [0.12, 7.35, 6.63], [4.24, 1.37, 7.08], [5.86, 6.99, 6.49], [9.26, 5.46, 5.92], [2.41, 8.23, 2.48], [8.25, 9.67, 3.06], [7.21, 7.44, 10.51], [4.43, 7.34, 9.3], [6.06, 0.22, 3.5], [9.98, 2.7, 6.17], [10.46, 3.36, 3.7], [6.0, 5.86, 1.65], [4.97, 2.76, 8.91], [9.38, 3.07, 10.31], [6.02, 0.39, 8.71], [0.5, 4.26, 1.23], [10.72, 7.11, 10.56], [8.99, 6.31, 8.27], [9.36, 8.88, 9.76], [1.43, 4.0, 5.39], [2.12, 1.52, 0.8], [7.85, 1.65, 7.45], [3.21, 6.35, 0.56], [4.21, 7.63, 4.45], [10.28, 1.75, 1.54], [3.12, 3.79, 7.3]], "Si": [[3.02, 2.32, 1.86], [10.72, 8.8, 10.69], [9.79, 1.49, 10.82], [3.56, 2.51, 8.07], [8.98, 1.41, 6.3], [6.02, 8.62, 6.79], [0.36, 2.81, 5.08], [3.05, 7.18, 3.47], [4.68, 0.95, 3.88], [7.29, 6.46, 0.97], [10.14, 6.03, 7.12], [5.53, 3.78, 5.14], [3.74, 6.0, 9.91], [10.4, 3.28, 2.09], [5.0, 0.1, 9.96], [8.29, 3.87, 0.39]]}}, "density": {"method": "The volume that VASP's r²SCAN+rVV10 gave after the learned potential's quench.", "known_error": "It was 4% from the measured density (root mean square) in 45 oxide glasses and dense films.", "g_per_cm3": 2.77}, "thermal_conductivity": {"method": "Calculated by the harmonic theory of Allen and Feldman, in r²SCAN+rVV10 without spin, by our plane-wave PAW DFT code. That relaxed the cell's atoms again at its volume, to 0.003 eV/Å, and found its force constants by perturbation theory, at 500 eV and Γ. They were interpolated to 4×4×4 wavevectors, with the long-ranged forces of the Born charges. A mode's diffusivity sums its couplings to the others by the heat flux, and we gave that sum's delta function a Gaussian's standard deviation of 1.4 meV, which is four spacings of the lower half of the modes. The modes have Bose–Einstein statistics, and the structure is frozen at every temperature. Anharmonicity, the long free paths of sound waves, any electrons' heat and a film's interfaces are left out.", "known_error": "It usually reads low, and it failed its check on films. For about 55 bulk oxide glasses at room temperature, it gave a median 0.8 of the measured value, and 0.65 to 1.1 for eight in ten. About a quarter of those were measured as diffusivities, which we multiplied by our own heat capacities. For 19 oxide and nitride films the median was 0.8 too, but that range was 0.5 to 1.6, and it predicted the changes between one laboratory's films no better than assuming none. In–Zn and In–Ga–Zn oxides read 0.45 to 0.75, and no oxide of Hf or Zr could be checked. Other temperatures are nearly unchecked, and the cold values can be much lower still, as Si₃N₄'s was at 100 K.", "at_300_k_w_per_m_k": 1.01, "along_x_y_and_z_at_300_k_w_per_m_k": [1.08, 0.942, 1.0], "by_temperature_w_per_m_k": {"100 K": 0.484, "150 K": 0.689, "200 K": 0.832, "250 K": 0.933, "300 K": 1.01, "400 K": 1.11, "500 K": 1.16, "600 K": 1.2}}, "dielectric_response": {"method": "Perturbation theory in r²SCAN+rVV10 by our DFT code, on a shifted 2×2×2 mesh, with the ions' part from the harmonic modes at Γ. One soft mode can dominate that part in a cell.", "known_error": "These weren't themselves checked against measurements. In 356 oxide cells both constants were a median 2% above those of a method in VASP, whose static constant erred by about 25% against measured oxides. That one was 1.6 to 1.8 times too high for five of nine films with much La or Zr, and only 0.4 to 0.6 of the four highest measured constants, those of Nb₂O₅, SrTa₂O₆, LaLuO₃ and a bismuth borate.", "electronic_dielectric_constant": 2.58, "static_dielectric_constant": 7.35, "mean_born_charges_e": {"Al": 2.75, "Ca": 2.38, "O": -1.74, "Si": 3.04}}, "run_times": ["r²SCAN+rVV10 relaxation, perturbation theory with a field and Allen–Feldman sums in our DFT code (99 atoms): 360 s on 16 vCPUs (AMD EPYC)."]}